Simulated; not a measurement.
{"formula": "Cu2ZnSiSe4", "space_group": "Pmn2_1", "property": "infrared spectrum", "method": {"name": "r²SCAN, from the harmonic vibrations at Γ and the Born charges", "program": "dft", "known_error": "In our tests of r²SCAN on 200 measured infrared and Raman lines of 41 crystals, half of the frequencies were within 1.6% and nine in ten within 7%, soft ones worst, but no intensity was compared with a measurement."}, "notes": ["By symmetry, the optical modes are 10A2, seen in Raman spectra alone; and 13A1 + 9B1 + 13B2, seen in both Raman and infrared spectra.", "The lines are at their harmonic, transverse frequencies. Stability away from Γ wasn't calculated. Only some are described one by one, mostly the strongest. Intensities are areas, averaged over directions and for a mole of the formula as it's written. A relative one has the largest as 100, and is null where symmetry forbids the line. Brackets give the direction of the field that is absorbed. Only the main shares of the kinetic energy are given. A line with no motion named may still stretch bonds.", "The remaining notes are on the crystal's structure and ground state.", "r²SCAN puts Cu's and Ag's filled d levels too high, so such a compound's gap is typically 0.6 to 1.1 eV too narrow, and can close."], "caution": "Some of these results are doubtful; see the notes after them.", "structure": {"cell": {"a": 7.738, "b": 6.772, "c": 6.452}, "sites": [["Cu", "4b", 0.2478, 0.1732, 0], ["Zn", "2a", 0, 0.3484, 0.4899], ["Si", "2a", 0, 0.6688, 0.99], ["Se", "2a", 0, 0.3494, 0.8726], ["Se", "2a", 0, 0.6813, 0.3472], ["Se", "4b", 0.2399, 0.8369, 0.8704]], "relaxed_in": "r²SCAN", "starting_structure": "a calculated one from the Materials Project"}, "values": {"infrared_active_lines": 35, "strongest_line_cm-1": 387, "its_intensity_km_per_mol": 338, "total_intensity_km_per_mol": 1377, "highest_polar_longitudinal_frequency_cm-1": 425, "lines": [{"frequency_cm-1": 48, "symmetry": "A2", "relative_intensity": null, "raman_active": true, "kinetic_energy": "Cu 54%, Se 46%"}, {"frequency_cm-1": 156, "symmetry": "B1 (∥ a)", "relative_intensity": 20, "raman_active": true, "kinetic_energy": "Cu 35%, Se 32%, Zn 29%", "motion": "stretches Cu–Se"}, {"frequency_cm-1": 189, "symmetry": "B1 (∥ a)", "relative_intensity": 9, "raman_active": true, "kinetic_energy": "Se 65%, Zn 19%, Cu 16%", "motion": "stretches Cu–Se"}, {"frequency_cm-1": 193, "symmetry": "B1 (∥ a)", "relative_intensity": 16, "raman_active": true, "kinetic_energy": "Se 63%, Cu 33%", "motion": "stretches Cu–Se"}, {"frequency_cm-1": 198, "symmetry": "A1 (∥ c)", "relative_intensity": 15, "raman_active": true, "kinetic_energy": "Se 66%, Cu 26%", "motion": "stretches Cu–Se"}, {"frequency_cm-1": 209, "symmetry": "A1 (∥ c)", "relative_intensity": 9, "raman_active": true, "kinetic_energy": "Se 75%, Zn 23%"}, {"frequency_cm-1": 224, "symmetry": "B2 (∥ b)", "relative_intensity": 15, "raman_active": true, "kinetic_energy": "Se 68%, Zn 31%"}, {"frequency_cm-1": 378, "symmetry": "B1 (∥ a)", "relative_intensity": 95, "raman_active": true, "kinetic_energy": "Si 83%, Se 16%", "motion": "stretches Si–Se"}, {"frequency_cm-1": 387, "symmetry": "A1 (∥ c)", "relative_intensity": 100, "raman_active": true, "kinetic_energy": "Si 83%, Se 17%", "motion": "stretches Si–Se"}, {"frequency_cm-1": 413, "symmetry": "B2 (∥ b)", "relative_intensity": 77, "raman_active": true, "kinetic_energy": "Si 83%, Se 16%", "motion": "stretches Si–Se"}], "all_absorbing_lines_cm-1": [58, 63, 71, 73, 76, 89, 98, 101, 102, 107, 135, 143, 155, 156, 166, 169, 173, 177, 181, 189, 193, 197, 198, 209, 210, 215, 216, 217, 222, 224, 378, 387, 400, 404, 413], "their_relative_intensities": [0, 1, 0, 0, 0, 0, 0, 0, 0, 1, 4, 6, 1, 20, 9, 0, 3, 2, 1, 9, 16, 1, 15, 9, 2, 2, 1, 1, 7, 15, 95, 100, 2, 5, 77]}, "ground_state": {"method": "r²SCAN", "program": "dft", "energy_above_hull_meV_per_atom": 4, "magnetic_order": "none"}, "notes_on_the_results": {"notes": ["The second strongest line, at 378 cm⁻¹, is 95% as strong as the strongest, so a small error could make them change places.", "The Born charges, as means over directions and each element's atoms, are 0.78 for Cu, 2.13 for Zn, 2.57 for Si and −1.56 for Se."]}, "run_times": {"this_property": ["r²SCAN DFPT Γ-point phonons, permittivity and Born charges with their ground state (16 atoms, 72 k-points, 1,440-point k-mesh for the field's response in a reduced basis): 43 min on 16 vCPUs (AMD EPYC)."]}}